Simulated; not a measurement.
{"formula": "Sr2AuZn4Ge3", "space_group": "P-4m2", "property": "electric field gradients and quadrupole couplings", "method": {"name": "r²SCAN", "program": "dft", "known_error": "These runs use's own PAW data, which differ from the ground state's."}, "notes": ["The gradients are for atoms at rest. Vzz is the tensor's principal value of largest size. A coupling is the size of eQVzz/h, for the isotope's tabulated quadrupole moment Q (Stone, IAEA, INDC(NDS)-0833, 2021). A site's number counts its element's sites in the structure's order.", "Spin–orbit coupling is left out, which can move the gradients at and beside Au. In our tests it moved some heavy elements' by next to nothing, and Bi's in Bi₂Se₃ by over half."], "caution": "Some of these results are doubtful; see the notes after them.", "values": {"sites": {"Sr": {"Vzz_1e21_V_per_m2": -2.42, "asymmetry": 0.57, "isotope": "87Sr", "quadrupole_coupling_size_MHz": 17.9, "highest_NQR_line_MHz": 2.9}, "Au": {"Vzz_1e21_V_per_m2": -9.06, "asymmetry": 0.0, "Vzz_axis": "along c", "isotope": "197Au", "quadrupole_coupling_size_MHz": 120, "highest_NQR_line_MHz": 59.9}, "Zn1": {"Vzz_1e21_V_per_m2": -2.15, "asymmetry": 0.0, "isotope": "67Zn", "quadrupole_coupling_size_MHz": 6.34, "highest_NQR_line_MHz": 1.9}, "Zn2": {"Vzz_1e21_V_per_m2": -2.05, "asymmetry": 0.0, "isotope": "67Zn", "quadrupole_coupling_size_MHz": 6.05, "highest_NQR_line_MHz": 1.81}, "Zn3": {"Vzz_1e21_V_per_m2": 2.12, "asymmetry": 0.98, "isotope": "67Zn", "quadrupole_coupling_size_MHz": 6.27, "highest_NQR_line_MHz": 1.66}, "Ge1": {"Vzz_1e21_V_per_m2": -13.2, "asymmetry": 0.0, "isotope": "73Ge", "quadrupole_coupling_size_MHz": 62.3, "highest_NQR_line_MHz": 10.4}, "Ge2": {"Vzz_1e21_V_per_m2": 0.61, "asymmetry": 0.25, "isotope": "73Ge", "quadrupole_coupling_size_MHz": 2.87, "highest_NQR_line_MHz": 0.476}}}, "structure": {"cell": {"a": 4.331, "c": 10.772}, "sites": [["Sr", "2g", 0, 0.5, 0.2512], ["Au", "1a", 0, 0, 0], ["Zn", "1c", 0.5, 0.5, 0.5], ["Zn", "1d", 0, 0, 0.5], ["Zn", "2g", 0, 0.5, 0.8657], ["Ge", "1b", 0.5, 0.5, 0], ["Ge", "2g", 0, 0.5, 0.6336]], "relaxed_in": "r²SCAN", "starting_structure": "a calculated one from the Alexandria database"}, "ground_state": {"method": "r²SCAN", "program": "dft", "energy_above_hull_meV_per_atom": 24, "magnetic_order": "none"}, "notes_on_the_results": {"notes": ["At Au, a coarser mesh of k-points changes the gradient by 7%.", "By Löwdin's projections in the DFT code, Au's d orbitals hold 9.70 electrons, and dxy + dx²−y² − (dxz + dyz)/2 − dz² is 0.00, with z along the axis of Vzz. These counts move charge from anions to cations, so they compare only between sites with like neighbours, and to about 0.03 electron. A positive imbalance makes Vzz more positive, but uneven p orbitals, which aren't counted, often outweigh it.", "The gradient at Au is less sure than the known error says. Those of linear gold(I) were 11 to 38% too small, and those of square-planar gold(III) up to 1.9 mm/s off, most of all where the measured one is near zero.", "At Sr, Zn1, Zn2, Zn3, Ge1 and Ge2, a coarser mesh of k-points may change the gradient by up to a quarter, or by 0.04 × 10²¹ V/m² where it is small.", "Where the asymmetry is near 1, Vzz's sign and axis say little."]}, "run_times": {"this_property": ["r²SCAN single point with electric field gradients (10 atoms, 1,960 k-points): 2.8 min on 4 vCPUs (Intel Xeon).", "r²SCAN single point with electric field gradients on a coarser k-mesh as a check (10 atoms, 968 k-points): 62 s on 4 vCPUs (Intel Xeon).", "r²SCAN single point (10 atoms, 432 k-points): 33 s on 4 vCPUs (AMD EPYC).", "Together these used 17 vCPU-minutes."]}}